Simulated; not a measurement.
{"formula": "Ta4S9Cl8", "space_group": "I4mm", "property": "relaxed structure and formation energy", "method": {"name": "r²SCAN+rVV10", "program": "dft", "known_error": "On crystals of molecules or chains in our tests, it missed measured formation enthalpies by 0.07 eV per atom and volumes by 3% on average. Its competing phases and elements may have used any of our builds. Put on one zero, their energies agreed within 0.13 meV per atom in nine of ten, but about one magnetic run in fifty ended in another state."}, "notes": ["A learned potential took the relaxation's first steps, and DFT finished it. No distortion of lower symmetry was looked for, except any that an order of spins or orbitals brings, so the crystal may be unstable against one.", "The values with spin–orbit coupling rest on a further run, with no atom moved. All the others leave it out.", "The hull is built from a list of measured and predicted phases of these elements, in the same method. Most of those were relaxed by a learned potential and then loosely by DFT, which in a few left the potential's cell as it was.", "In our tests the cohesive energies of 22 transition metals missed by 0.4 eV per atom on average, and a compound carries its elements' errors in proportion.", "The cohesive energy is relative to free atoms, and not to free molecules.", "A label such as S1 counts that element's sites, in the structure's order.", "The formation energy is relative to bcc Ta, orthorhombic S₈ and Cl₂ molecules.", "Our list of phases has no other structure of this formula, so none was compared."], "caution": "Some of these results are doubtful; see the notes after them.", "values": {"formation_energy_eV_per_atom": -1.176, "energy_above_hull_meV_per_atom": 21, "cohesive_energy_eV_per_atom": 4.58, "band_gap_eV": 1.4, "gap_is_direct": false, "least_direct_gap_eV": 1.45, "density_g_per_cm3": 4.1, "volume_Å3_per_atom": 24.97, "magnetic_order": "none", "formation_energy_with_spin_orbit_eV_per_atom": -1.173, "band_gap_with_spin_orbit_eV": 1.39, "least_direct_gap_with_spin_orbit_eV": 1.44, "dimensions_of_bonding": 0, "is_polar": true, "nearest_neighbours_Å": {"S–S": 2.06, "Ta–Cl": 2.32, "Ta–S": 2.48}, "neighbours": {"Ta": "2 Cl at 2.32 and 2.33 Å and 5 S (1 at 2.48, 2 at 2.49 and 2 at 2.53 Å) [distorted TaCl₂S₅ pentagonal bipyramid]", "S1": "4 Ta at 2.48 Å", "S2": "1 S at 2.06 Å and 2 Ta at 2.49 Å", "S3": "1 S at 2.06 Å and 2 Ta at 2.53 Å", "Cl1": "1 Ta at 2.33 Å", "Cl2": "1 Ta at 2.32 Å"}, "shortest_distances_of_other_pairs_Å": {"Ta–Ta": 3.32}, "lowest_mixture_of_other_formulas": [{"formula": "TaCl5", "space_group": "C2/m", "share_of_atoms": 0.457, "formation_energy_eV_per_atom": -1.654, "structure_is_from": "the Materials Project"}, {"formula": "TaS3", "space_group": "P2_1/m", "share_of_atoms": 0.457, "formation_energy_eV_per_atom": -0.964, "structure_is_from": "the Materials Project"}, {"formula": "S", "share_of_atoms": 0.086}], "energy_above_that_mixture_meV_per_atom": 21}, "structure": {"cell": {"a": 12.495, "c": 6.717}, "sites": [["Ta", "8d", 0.1878, 0, 0], ["S", "2a", 0, 0, 0.12], ["S", "8c", 0.1355, 0.1355, 0.7454], ["S", "8c", 0.2018, 0.2018, -0.0017], ["Cl", "8d", 0.2378, 0, 0.3343], ["Cl", "8d", 0.357, 0, 0.8572]], "relaxed_in": "r²SCAN+rVV10", "before_relaxation": {"source": "a guess, made by putting other elements into another crystal's structure, and relaxing or resizing it with learned potentials", "space_group": "I4mm", "cell": {"a": 12.89, "c": 6.937}, "sites": [["Ta", "8d", 0.1865, 0, 0], ["S", "2a", 0, 0, 0.1121], ["S", "8c", 0.132, 0.132, 0.7568], ["S", "8c", 0.1964, 0.1964, 0.0032], ["Cl", "8d", 0.2259, 0, 0.3279], ["Cl", "8d", 0.352, 0, 0.8742]]}}, "notes_on_the_results": {"notes": ["Through its 5 S and 2 Cl, Ta shares faces with 2 Ta, and a corner with 1 Ta.", "The strongest bonds, judged by their lengths, form separate Ta₄S₉Cl₈ groups, and the shortest contact between those is S–S at 3.32 Å.", "No moments survive from a start with parallel spins.", "The band gap is indirect, from a point near k = (0, 0, 0.44) to the zone-boundary point k = (0.5, 0, 0.5). At their nearest, the two edges' k-points lie 0.26 Å⁻¹ apart. The least direct gap lies at a point near k = (0.08, 0, 0.41). Here k is in the reciprocal axes of the conventional cell.", "In our tests on crystals of molecules, so narrow a gap in r²SCAN+rVV10 was typically 25 to 40% narrower than HSE06's."]}, "run_times": {"relaxation_and_ground_state": ["The learned potential PET-MAD, first guess at the structure, which DFT may not use (21 atoms): 9 s on 4 vCPUs (AMD EPYC).", "r²SCAN+rVV10 single point, 2 runs (21 atoms): 9 s (3×3×3 k-mesh) and 14 s (24 k-points, spin-polarised) on 4 vCPUs (AMD EPYC).", "r²SCAN+rVV10 relaxation, 2 runs (21 atoms): 6 s (81 k-points, 2 steps) and 11 s (24 k-points, 9 steps) on 16 vCPUs (AMD EPYC).", "r²SCAN+rVV10 single point with band energies, 4 runs (21 atoms, 24 k-points): from 7 s (bands at 29 k-points) to 17 s (bands at 26 k-points) on 16 vCPUs, summing to 42 s.", "r²SCAN+rVV10+SOC single point with band energies (21 atoms, 3×3×3 k-mesh, bands at 10 k-points): 11 s on 16 vCPUs (AMD EPYC).", "Together these used 21 vCPU-minutes."]}}